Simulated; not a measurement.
{"formula": "Ru5Pt", "space_group": "P-62m", "property": "optical response and colour of a metal", "method": {"name": "r²SCAN", "program": "dft", "known_error": "In our tests on 21 metals, its reflectance near 633 nm missed the measured one by 4 percentage points in the median, but by 19 to 28 in copper, TiN and AuAl₂, and in an earlier test by 38 in VN."}, "notes": ["The spectrum is that of independent particles, without local fields or spin–orbit coupling. The free electrons' damping isn't calculated, but taken as 0.1 eV. The transitions between bands are smeared by 0.1 eV, and their lifetimes, which would smooth peaks and dips, are left out.", "A reflectance is a flat surface's at normal incidence, and the colour is that of its mirror reflection in daylight. They and ε are means over polarisations. The film is free-standing and has that mean ε, and the sunlight is AM1.5G. The sphere is far smaller than the wavelength, and a value for a range is a mean over photon energy. The dip is the lowest clear local minimum from 390 to 750 nm, and its place is only rough.", "The lowest plasmon is taken as the first energy at which ε₁ rises through zero with an ε₂ under 2, or under 5 if that zero is sharp. The strongest peak of energy loss can lie far higher. Over 8 eV ε₁ often grazes zero, so the plasmon can be many eV wide, and another zero could have counted. Its energy hasn't been tested against measurement."], "values": {"unscreened_plasma_energy_of_free_electrons_eV": 5.18, "least_unscreened_plasma_energy_over_polarisations_eV": 4.36, "polarisation_of_plasmon_and_onset": "along c", "lowest_plasmon_eV": 10.01, "interband_onset_eV": null, "reflectance_percent": {"450 nm": 71, "550 nm": 71, "633 nm": 72, "650 nm": 72}, "permittivity_at_633_nm": {"ε1": -13, "ε2": 54}, "dip_in_reflectance": {"wavelength_nm": 490, "reflectance_percent": 70}, "interband_ε2": {"0.5 eV": 259, "0.75 eV": 106, "1 eV": 65, "1.25 eV": 58, "1.5 eV": 54, "2 eV": 52, "3 eV": 34, "5 eV": 7.8}, "plasmonic_quality_−ε1/ε2_at_633_nm": 0.25, "colour_CIELAB": {"L*": 88, "a*": 1, "b*": 0, "C*": 1}, "sunlight_absorbed_by_an_opaque_piece_percent": 26, "daylight_through_a_10_nm_film_percent": 7, "width_of_hyperbolic_range_eV": 0.0, "absorption_of_a_small_sphere_in_water_um2_per_um3": {"400 to 700 nm": 5.8, "700 to 1350 nm": 2.3}, "mean_interband_ε2_from_800_to_2500_nm": 88}, "structure": {"cell": {"a": 4.705, "c": 4.307}, "sites": [["Ru", "2c", "1/3", "2/3", 0], ["Ru", "3g", 0.3401, 0, 0.5], ["Pt", "1a", 0, 0, 0]], "relaxed_in": "r²SCAN", "starting_structure": "a calculated one from the Alexandria database"}, "ground_state": {"method": "r²SCAN", "program": "dft", "energy_above_hull_meV_per_atom": 19, "magnetic_order": "none"}, "notes_on_the_results": {"notes": ["The free electrons' plasma energy is 5.18 eV (4.4 across c and 6.5 along c). The plasmon is given for light polarised along c, where the crystal conducts best. With the transitions between bands, the lowest plasmon lies at 10.01 eV, where that polarisation's ε₁ rises through zero and ε₂, with the free electrons' part, is 1.2.", "For light polarised along c, the ε₂ of the transitions between bands is already over 1 at 0.3 eV, the lowest energy that is looked at, so no onset is given. A clear window, in which it stays under 1 just above the plasmon, is looked for only where the plasmon lies under 5 eV.", "At 633 nm, depending on the polarisation, it reflects 71% across c and 75% along c, a contrast of 4 points.", "The absorption of a small sphere of it in water has no strong, clear peak between 0.5 and 5 eV, but rises to 36 μm² per μm³ by 5 eV. The sphere's plasmon needs ε₁ near −3.5 and a small ε₂.", "From 1.37 eV to 1.76 eV, ε₁ is negative for one polarisation and positive for another. But to count as hyperbolic it has to be larger in size than ε₂ in both, and no such range is 0.05 eV wide. Within that stretch it comes nearest at 1.60 eV, where ε is 6.2 + 56i across c and −27 + 56i along c."]}, "run_times": {"this_property": ["r²SCAN single point with independent-particle optics (6 atoms, 810 k-points, 107 bands, k·p interpolation between the k-points): 1.9 min on 4 vCPUs (AMD EPYC)."]}}